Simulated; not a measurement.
{"formula": "Ag2Ga3Sn", "space_group": "Cmcm", "property": "Mössbauer parameters", "of": {"nucleus": "119Sn"}, "method": {"name": "r²SCAN", "program": "dft", "known_error": "In our tests its isomer shifts missed 27 measured ones by 0.12 mm/s on average, and its splittings were typically a quarter off, and too large for tin(II)."}, "notes": ["The parameters are for atoms at rest. Velocities are for the γ ray of 23.87 keV. The splitting has the sign of eQVzz, for the excited level's tabulated quadrupole moment Q of −132 mb (Stone, IAEA, INDC(NDS)-0833, 2021).", "The isomer shift is against CaSnO₃ or SnO₂, from the density at the nucleus by a straight line that is fitted to the measured shifts of 27 sites. How well it ranks similar crystals hasn't been tested.", "Spin–orbit coupling is left out, which can move the gradients at and beside Sn. In our tests it moved some heavy elements' by next to nothing, and Bi's in Bi₂Se₃ by over half.", "The remaining notes are on the crystal's structure and ground state.", "r²SCAN puts grey tin, the reference for Sn, about 0.1 eV per atom too far below white tin, the metal (against the real difference in Mehl et al., arXiv:2010.07168). So a metal's formation energy can be about 0.1 eV too high for each Sn atom, as our fit to measured intermetallics also finds, with a wide scatter. That changes its energy above the hull only where elemental Sn is a competing phase."], "structure": {"cell": {"a": 9.282, "b": 8.902, "c": 5.595}, "sites": [["Ag", "8e", 0.2327, 0, 0], ["Ga", "4c", 0, 0.4772, 0.25], ["Ga", "8g", 0.1453, 0.7498, 0.25], ["Sn", "4c", 0, 0.1647, 0.25]], "relaxed_in": "r²SCAN", "starting_structure": "a calculated one from the Alexandria database"}, "values": {"sites": {"Sn": {"isomer_shift_mm_per_s": 2.55, "quadrupole_splitting_mm_per_s": 0.75, "Vzz_1e21_V_per_m2": -9.04, "asymmetry": 0.09, "Vzz_axis": "along b (towards a neighbouring Ga)"}}}, "ground_state": {"method": "r²SCAN", "program": "dft", "energy_above_hull_meV_per_atom": 113, "magnetic_order": "none"}, "notes_on_the_results": {"notes": ["By Löwdin's projections, Sn's valence shell holds 1.54 s and 2.47 p electrons, of which the p orbital along the axis of Vzz holds 0.88 electrons, and the two across it 0.79 each on average. These counts move charge from anions to cations, so they compare only between sites with like neighbours, and to about 0.03 electron. In our tests an imbalance of under 0.2 electron followed the gradient poorly. In a few test crystals an s electron was worth about +3.6 mm/s of shift, and a p electron −0.4."]}, "run_times": {"this_property": ["r²SCAN single point with electric field gradients, 2 runs (12 atoms): 14 s (384 k-points) and 30 s (800 k-points) on 16 vCPUs (Intel Xeon).", "r²SCAN single point (12 atoms, 384 k-points): 27 s on 16 vCPUs (Intel Xeon).", "Together these used 19 vCPU-minutes."]}}